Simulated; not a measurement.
{"material": "amorphous Ge₃₅Sb₃₅Se₃₀", "family": "selector and phase-change alloys", "design": {"base": "Ge", "second": "Sb", "second_percent": 35, "third": "Se", "third_percent": 30, "fourth": null, "fourth_percent": 0}, "nominal_atomic_percent": {"Ge": 35.0, "Sb": 35.0, "Se": 30.0}, "method": "One cell of this glass, which learned potentials quenched from the melt and DFT then relaxed. One cell's values scatter about the glass's. The melts were cooled under a load, which was chosen to bring six trial glasses near their measured densities. So fast a quench leaves more disorder than a real glass has, and the composition may really crystallise or unmix. VASP then calculated the cells in r²SCAN+rVV10 at one k-point, without spin. A cell counts as relaxed if no force is over 0.15 eV/Å. A learned potential proposes how the ions follow a strain or a field, and directions in which it slides are pinned. That can leave one cell's modulus a fifth too high. The moduli are Voigt's averages, an upper bound. Neighbours are counted within 0.4 Å of the sum of their covalent radii but not across four-membered rings, and their means are over the atoms. The mean bond length averages each kind of bond's median. The formation energy is from the elements' crystals and molecules, whose runs had their own cutoff and k-meshes, with no correction. The electrons' responses are plain r²SCAN's. The spectrum is of independent electrons on a finer mesh, with the empty bands raised by HSE06's shift. Tauc's line is fitted where α is 100,000 to 400,000 per cm. The index is at 1550 nm, from that spectrum alone. The index leaves out the defects' absorption, below the Tauc gap or under 0.25 eV in r²SCAN. A nearly gapless cell's index can be a fifth from the others'.", "check_against_measurements": {"summary": "Against measurements on chalcogenide films and glasses, this method's mean error, and its root-mean-square error in a change, were: density 3% low and 4% (32 cases, and 1 with no value); Young's modulus 14% low and 20% (32 cases); index 7% high and 11% (18 cases); dielectric constant κ 4% high and 24% (8 cases, and 2 with no value); Tauc gap 22% low and 29% (27 cases). Over amorphous materials of all sorts, they were 1% high and 2% for 50 bond lengths, and 1% high and 13% for 53 coordination numbers. Between like materials the Tauc gap did no better than predicting no change. There were too few cases to judge dielectric constant κ. No formation energy or thermal conductivity was compared.", "properties": {"density": {"bar": "met", "least_change_taken_as_resolved": "10%"}, "Young's modulus": {"bar": "missed, with an error in a change of 20%, against a bar of 13% and 44% for predicting no change", "least_change_taken_as_resolved": "22%"}, "refractive index": {"bar": "missed, with an error in a change of 11%, against a bar of 3.5% and 22% for predicting no change", "least_change_taken_as_resolved": "13%"}, "mean bond length": {"bar": "missed, with an error in a change of 2.7% among films, against a bar of 2% and 22% for predicting no change", "least_change_taken_as_resolved": "4%"}, "mean coordination number": {"bar": "missed, with an error in a change of 13% (15% among films), against a bar of 10% and 69% for predicting no change", "least_change_taken_as_resolved": "17%"}}, "failed": {"Tauc gap, between like materials": "an error in a change of 29%, against a bar of 9% and 24% for predicting no change"}}, "doubts": ["Its gap in r²SCAN is under 0.25 eV on the spectrum's finer mesh, and defect levels often inflate such a cell's ε∞, which here is 20.0."], "atoms_in_the_cell": {"Ge": 34, "Sb": 34, "Se": 29}, "density_g_per_cm3": 5.339, "youngs_modulus_gpa": 34.865, "mean_coordination": 3.155, "mean_bond_length_angstrom": 2.608, "formation_energy_ev_per_atom": -0.005, "refractive_index": 4.668, "tauc_gap_ev": 0.548, "bulk_modulus_gpa": 25.152, "shear_modulus_gpa": 13.738, "electronic_dielectric_constant": 20.023, "hse06_gap_between_levels_at_gamma_ev": 0.517, "failures": [], "structure_from_the_learned_potential": {"cubic_cell_side_angstrom": 14.013, "positions_angstrom": {"Ge": [[2.963, 10.663, 5.344], [11.466, 5.716, 4.733], [10.451, 9.176, 11.04], [13.0, 3.41, 1.364], [0.365, 7.828, 6.326], [5.86, 8.234, 6.475], [13.213, 0.991, 4.593], [11.787, 6.192, 8.777], [2.553, 6.982, 7.39], [13.95, 9.767, 2.439], [8.817, 2.297, 0.491], [7.858, 6.363, 9.749], [0.712, 0.682, 6.642], [3.988, 5.289, 2.034], [0.7, 9.769, 4.8], [11.163, 7.856, 0.155], [6.603, 9.418, 4.364], [3.959, 5.286, 12.362], [1.488, 7.059, 9.687], [10.212, 6.753, 10.548], [12.616, 8.379, 8.032], [10.607, 1.109, 13.328], [1.631, 0.168, 1.883], [6.836, 7.567, 11.592], [2.631, 11.191, 11.065], [12.575, 7.762, 2.148], [2.632, 13.195, 5.825], [1.993, 0.286, 12.243], [7.657, 8.286, 8.203], [7.176, 13.762, 12.977], [9.059, 8.989, 0.703], [2.551, 11.786, 0.655], [5.579, 12.451, 11.584], [11.268, 3.846, 3.101]], "Sb": [[7.22, 3.074, 3.713], [11.902, 2.028, 8.348], [6.838, 2.393, 12.737], [0.403, 5.945, 2.547], [10.55, 13.757, 7.276], [7.115, 0.846, 9.297], [5.09, 5.864, 8.798], [13.927, 4.881, 9.588], [10.039, 5.261, 6.966], [2.262, 4.218, 0.134], [11.938, 12.638, 4.196], [8.299, 3.254, 10.395], [7.564, 7.606, 2.591], [3.96, 2.325, 5.48], [5.925, 13.549, 1.319], [0.801, 2.494, 3.079], [7.995, 0.769, 6.534], [8.285, 0.64, 2.519], [13.146, 4.47, 12.449], [8.404, 10.935, 8.684], [5.089, 7.571, 1.132], [9.473, 13.356, 9.926], [9.627, 12.642, 13.004], [13.784, 0.002, 9.115], [10.979, 2.518, 11.051], [6.371, 5.723, 13.397], [5.839, 5.816, 5.134], [8.984, 4.53, 1.914], [9.394, 11.459, 1.708], [11.294, 10.551, 8.874], [10.546, 5.577, 12.915], [6.921, 12.094, 6.502], [8.128, 9.787, 12.307], [2.768, 7.635, 11.974]], "Se": [[3.345, 5.709, 4.327], [12.511, 1.016, 0.641], [4.626, 10.612, 3.629], [5.698, 11.485, 9.447], [4.855, 8.266, 10.423], [9.088, 7.631, 6.401], [5.756, 3.963, 6.998], [4.021, 4.052, 10.328], [3.413, 0.033, 3.684], [13.425, 11.404, 5.961], [12.943, 11.855, 1.907], [8.476, 10.844, 4.797], [13.827, 5.693, 5.259], [11.146, 2.226, 4.894], [1.805, 9.473, 1.046], [0.888, 12.233, 12.743], [0.166, 9.043, 9.738], [11.066, 7.957, 3.961], [0.69, 6.372, 13.684], [3.138, 1.195, 0.084], [3.628, 13.639, 10.629], [3.732, 9.267, 7.249], [4.342, 10.824, 12.915], [6.82, 11.138, 1.388], [0.719, 1.731, 10.886], [5.279, 3.257, 1.953], [1.788, 2.831, 6.812], [4.468, 0.234, 6.992], [12.171, 9.406, 12.698]]}}, "structure_relaxed_by_dft": {"cubic_cell_side_angstrom": 14.041, "positions_angstrom": {"Ge": [[2.963, 10.652, 5.455], [11.465, 5.85, 4.721], [10.41, 9.166, 11.071], [13.111, 3.512, 1.373], [0.319, 7.863, 6.338], [5.87, 8.263, 6.545], [13.141, 1.01, 4.648], [11.791, 6.188, 8.757], [2.509, 6.959, 7.333], [0.062, 9.932, 2.465], [8.863, 2.305, 0.394], [7.899, 6.251, 9.71], [0.688, 0.633, 6.682], [3.949, 5.275, 2.071], [0.673, 9.835, 4.868], [11.245, 7.904, 0.167], [6.608, 9.373, 4.388], [3.92, 5.284, 12.391], [1.469, 7.066, 9.666], [10.258, 6.74, 10.565], [12.609, 8.397, 8.028], [10.657, 1.079, 13.28], [1.55, 0.071, 1.891], [6.892, 7.431, 11.622], [2.644, 11.136, 11.097], [12.69, 7.922, 2.165], [2.633, 13.176, 5.934], [2.011, 0.29, 12.274], [7.685, 8.308, 8.27], [7.184, 13.79, 12.943], [9.074, 8.951, 0.748], [2.823, 11.901, 0.71], [5.588, 12.37, 11.663], [11.352, 4.007, 3.059]], "Sb": [[7.266, 3.208, 3.592], [11.937, 1.979, 8.309], [6.845, 2.383, 12.681], [0.398, 5.99, 2.528], [10.539, 13.768, 7.158], [7.116, 0.72, 9.263], [5.014, 5.851, 8.817], [13.938, 4.88, 9.582], [9.968, 5.344, 6.943], [2.165, 4.253, 0.117], [11.874, 12.67, 4.319], [8.294, 3.16, 10.291], [7.668, 7.521, 2.628], [3.829, 2.323, 5.43], [5.95, 13.674, 1.314], [0.762, 2.423, 3.103], [7.971, 0.734, 6.441], [8.336, 0.726, 2.525], [13.222, 4.478, 12.459], [8.39, 10.955, 8.722], [5.188, 7.49, 1.163], [9.596, 13.437, 9.904], [9.619, 12.642, 12.96], [13.771, 14.013, 9.169], [11.02, 2.542, 11.036], [6.354, 5.609, 13.42], [5.849, 5.795, 5.232], [9.056, 4.596, 1.775], [9.387, 11.509, 1.688], [11.267, 10.549, 8.896], [10.623, 5.605, 12.942], [6.937, 12.075, 6.496], [8.055, 9.696, 12.383], [2.758, 7.647, 11.951]], "Se": [[3.357, 5.723, 4.399], [12.555, 1.069, 0.568], [4.625, 10.639, 3.737], [5.692, 11.492, 9.48], [4.917, 8.215, 10.453], [9.161, 7.784, 6.439], [5.789, 3.906, 7.025], [4.065, 3.993, 10.375], [3.331, 14.038, 3.758], [13.373, 11.426, 6.08], [13.179, 12.091, 2.093], [8.508, 10.801, 4.831], [13.832, 5.715, 5.276], [11.057, 2.311, 4.758], [1.974, 9.618, 1.148], [1.003, 12.255, 12.883], [0.146, 9.065, 9.715], [11.179, 8.149, 4.001], [0.617, 6.5, 13.633], [3.091, 1.309, 0.055], [3.652, 13.593, 10.685], [3.717, 9.252, 7.347], [4.393, 10.673, 12.887], [6.825, 11.233, 1.413], [0.737, 1.712, 10.882], [5.236, 3.198, 1.943], [1.75, 2.788, 6.913], [4.477, 0.281, 6.991], [12.117, 9.527, 12.73]]}}, "run_times": ["melt and quench on a learned NEP in LAMMPS, and an anneal on PET-MAD-S 1.6, 6 runs (97 to 103 atoms): 729 to 1,339 s each on 4 vCPUs (AMD EPYC, Intel Xeon).", "r²SCAN+rVV10 relaxation in VASP, 6 runs (97 to 103 atoms): 430 to 926 s each on 16 vCPUs (AMD EPYC, Intel Xeon).", "r²SCAN response to a field in VASP, with no result, 3 runs: 71 to 5,952 s each on 16 vCPUs (AMD EPYC, Intel Xeon).", "r²SCAN+rVV10 elastic constants in VASP, 6 runs (97 to 103 atoms): 696 to 1,145 s each on 16 vCPUs (AMD EPYC, Intel Xeon).", "HSE06 levels in VASP, 4 runs (97 to 103 atoms): 114 to 230 s each on 16 vCPUs (AMD EPYC, Intel Xeon).", "r²SCAN optical spectrum in VASP, 4 runs (97 to 103 atoms): 300 to 530 s each on 16 vCPUs (AMD EPYC, Intel Xeon).", "r²SCAN response to a field in VASP (97 atoms): 3,789 s on 16 vCPUs (AMD EPYC).", "r²SCAN+rVV10 force constants in VASP (97 atoms): 367 s on 16 vCPUs (Intel Xeon)."]}